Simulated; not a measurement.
{"formula": "CaAu2ZnAl", "space_group": "I-4m2", "property": "optical response and colour of a metal", "method": {"name": "r²SCAN", "program": "dft", "known_error": "In our tests on 21 metals, its reflectance near 633 nm missed the measured one by 4 percentage points in the median, but by 19 to 28 in copper, TiN and AuAl₂, and in an earlier test by 38 in VN."}, "notes": ["The spectrum is that of independent particles, without local fields or spin–orbit coupling. The free electrons' damping isn't calculated, but taken as 0.1 eV. The transitions between bands are smeared by 0.1 eV, and their lifetimes, which would smooth peaks and dips, are left out.", "A reflectance is a flat surface's at normal incidence, and the colour is that of its mirror reflection in daylight. They and ε are means over polarisations. The film is free-standing and has that mean ε, and the sunlight is AM1.5G. The sphere is far smaller than the wavelength, and a value for a range is a mean over photon energy.", "r²SCAN puts the filled d bands of Au too high, so any transitions from them begin too low, in a true metal by some tenths of an eV.", "The lowest plasmon is taken as the first energy at which ε₁ rises through zero with an ε₂ under 2, or under 5 if that zero is sharp. The strongest peak of energy loss can lie far higher. Over 8 eV ε₁ often grazes zero, so the plasmon can be many eV wide, and another zero could have counted. Its energy hasn't been tested against measurement."], "values": {"unscreened_plasma_energy_of_free_electrons_eV": 6.38, "least_unscreened_plasma_energy_over_polarisations_eV": 5.43, "polarisation_of_plasmon_and_onset": "across c", "lowest_plasmon_eV": 8.32, "interband_onset_eV": null, "reflectance_percent": {"450 nm": 67, "550 nm": 75, "633 nm": 78, "650 nm": 79}, "permittivity_at_633_nm": {"ε1": -19, "ε2": 13}, "interband_ε2": {"0.5 eV": 79, "0.75 eV": 33, "1 eV": 32, "1.25 eV": 27, "1.5 eV": 21, "2 eV": 12, "3 eV": 4.5, "5 eV": 5.6}, "plasmonic_quality_−ε1/ε2_at_633_nm": 1.4, "colour_CIELAB": {"L*": 90, "a*": -2, "b*": 6, "C*": 6}, "sunlight_absorbed_by_an_opaque_piece_percent": 24, "daylight_through_a_10_nm_film_percent": 32, "width_of_hyperbolic_range_eV": 0.0, "absorption_of_a_small_sphere_in_water_um2_per_um3": {"400 to 700 nm": 26, "700 to 1350 nm": 3.4}, "mean_interband_ε2_from_800_to_2500_nm": 34}, "structure": {"cell": {"a": 4.131, "c": 11.777}, "sites": [["Ca", "2a", 0, 0, 0], ["Au", "4e", 0, 0, 0.3829], ["Zn", "2c", 0, 0.5, 0.25], ["Al", "2d", 0, 0.5, 0.75]], "relaxed_in": "r²SCAN", "starting_structure": "a calculated one from the Alexandria database"}, "ground_state": {"method": "r²SCAN", "program": "dft", "energy_above_hull_meV_per_atom": 13, "magnetic_order": "none"}, "notes_on_the_results": {"notes": ["The free electrons' plasma energy is 6.38 eV (6.8 across c and 5.4 along c). The plasmon is given for light polarised across c, where the crystal conducts best. That polarisation's ε₁ first rises through zero at 4.27 eV, but with an ε₂ of 4.2 that is too damped to count as a plasmon. With such a loss a zero counts only if its width is under a fifth of its energy, and this one's width is more than that energy. The lowest zero that is sharp, or has little loss, is the plasmon at 8.32 eV. By axis, the lowest plasmons are: none under 8 eV (a zero at 4.27 eV is too damped) across c and 7.94 eV (a zero at 0.94 eV is too damped) along c.", "Up to 8 eV, the mean ε₂ of the transitions between bands has a local peak of 6.0 at 4.8 eV. For light polarised across c, the ε₂ of the transitions between bands is already over 1 at 0.3 eV, the lowest energy that is looked at, so no onset is given. A clear window, in which it stays under 1 just above the plasmon, is looked for only where the plasmon lies under 5 eV.", "At 633 nm, depending on the polarisation, it reflects 77% across c and 80% along c, a contrast of 3 points.", "Between 0.5 and 5 eV, a small sphere of it in water absorbs with its most prominent peak at 3.76 eV, where its cross-section for each volume is 87 μm² per μm³ and ε is −2.1 + 3.8i. The sphere's plasmon needs ε₁ near −3.5 and a small ε₂.", "From 4.28 eV to 4.84 eV, ε₁ is negative for one polarisation and positive for another, and that is the widest of several such stretches. But to count as hyperbolic it has to be larger in size than ε₂ in both, and no such range is 0.05 eV wide. Within that stretch it comes nearest at 4.60 eV, where ε is 0.47 + 4.9i across c and −0.73 + 6.9i along c."]}, "run_times": {"this_property": ["r²SCAN single point with independent-particle optics (5 atoms, 576 k-points, 69 bands, k·p interpolation between the k-points): 75 s on 4 vCPUs (AMD EPYC)."]}}